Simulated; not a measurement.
{"material": "V₃Pd on Si(001)", "family": "metallic compounds on silicon and germanium", "design": {"semiconductor": "Si", "face": "(001)", "contact": "V3Pd"}, "name": "V₃Pd on Si(001)", "semiconductor": "Si", "semiconductor_face": "(001)", "contact": "V3Pd", "contact_structure": "relaxed from COD 1523039", "contact_space_group": "Pm-3n", "spin": "none, so any magnetic order is left out", "terminating_element": null, "segregated_element": null, "method": "Periodic cells of alternating semiconductor and contact, each with two interfaces and its own orientation of the contact, which takes the strain. The learned potential PET-MAD chose each cell's endings and arrangement. Our DFT code then relaxed all but the semiconductor's middle in r²SCAN (PAW, 480 eV). A barrier joins r²SCAN's Fermi level to the bulk's HSE06 band edges through the electrostatic potential in that middle, with spin–orbit coupling in the valence edge. It and the interface energy are means of the cell's two interfaces. The interface energy is against the bulk semiconductor and the strained contact, whose strain energy is the learned potential's, at the chemical potentials given, which are in the middle of any range that is left free, and against the pure element for any added atoms. That with no reservoir has each cell at the potentials that favour it least, of those that the two crystals allow. A relaxation has settled once its forces are under 0.12 eV/Å and the next step promises under 0.03 eV, or once they are under 0.35 eV/Å and two steps have gained under 0.03 eV.", "check_against_measurements": {"summary": "This method failed its comparison with measurements on such contacts. Against published barriers of 12 compound contacts on Si and Ge, half of them sputtered nitrides and most with one reading, it was 0.30 eV off (root mean square). The difference between two contacts was 0.36 eV off, which is worse than the 0.26 eV of predicting none, and had the right sign in only 7 of 18 pairs that differ by 0.2 eV or more. Three of the nitrides, including the worst miss, had an amorphous layer at the interface, which the calculation lacks, but it fails without them too. SiGe and interface energies are unchecked. So these values are this method's, and aren't known to be a real contact's.", "properties": {}}, "notes": ["every interface is clean and at 0 K; the search lets the outer 3 to 4 Å of each crystal mix, which for a reactive metal can take up most or all of the contact, as that may be only 11 Å thick", "the search is short and can miss the lowest arrangement, and the barriers have no image lowering or band bending", "the k-mesh is shifted to leave out the zone's centre, so states at a band's very edge aren't sampled; a negative barrier means that the Fermi level lies in the band, and its size is rough", "VASP supplied the band edges' small steps from the k-mesh to the true extrema, and the spin–orbit shift"], "caution": "Some of these results are doubtful; see the notes after them.", "electron_barrier_eV": 0.53, "hole_barrier_eV": 0.59, "hse06_band_gap_eV": 1.12, "interface_energy_J_per_m2": 0.44, "interface_energy_with_no_reservoir_J_per_m2": 0.49, "values_are": "means over the cells", "cells_without_a_result": 0, "barrier_standard_error_eV": 0.14, "barrier_standard_error_is": "from the 0.14 eV by which such a contact's cells usually scatter", "chemical_potentials_against_the_elements_eV": {"Si": 0.0, "V": -0.09, "Pd": -0.28}, "cells": [{"contact_face": "(100)", "contact_strains_percent": [1.8, 1.8], "area_angstrom2": 118.4, "formula": "Pd31Si153V85", "electron_barrier_eV": 0.53, "hole_barrier_eV": 0.59, "interface_energy_J_per_m2": 0.44, "depth_of_the_deepest_atom_whose_bonding_differs_from_the_bulks_angstrom": 3.9, "k_mesh": [4, 4, 1], "largest_force_eV_per_angstrom": 0.077, "relaxation_settled": true, "thickest_mixed_layer_angstrom": 3.6, "contact_atoms": 116, "contact_atoms_over_3.6_angstrom_from_the_semiconductors": 61, "structure_from_the_learned_potential": {"lattice_angstrom": [[7.693, 7.693, 0.0], [-7.693, 7.693, 0.0], [-1.656, -1.684, 38.419]], "species": ["Pd", "V", "V", "Pd", "Pd", "Pd", "Pd", "V", "V", "V", "V", "V", "V", "V", "V", "V", "V", "V", "V", "V", "Si", "Si", "V", "V", "Pd", "V", "V", "V", "Pd", "Pd", "V", "Pd", "Pd", "V", "V", "Si", "Si", "Si", "Si", "Si", "Si", "V", "Si", "Si", "Si", "Si", "V", "Si", "Si", "Si", "Si", "Si", "Si", "Si", "Si", "Si", "Si", "Si", "Si", "Si", "Si", "Si", "Si", "Si", "Si", "Si", "Si", "Si", "Si", "Si", "Si", "Si", "Si", "Si", "Si", "Si", "Si", "Si", "Si", "Si", "Si", "Si", "Si", "Si", "Si", "Si", "Si", "Si", "Si", "Si", "Si", "Si", "Si", "Si", "Si", "Si", "Si", "Si", "Si", "Si", "Si", "Si", "Si", "Si", "Si", "Si", "Si", "Si", "Si", "Si", "Si", "Si", "Si", "Si", "Si", "Si", "Si", "Si", "Si", "Si", "Si", "Si", "Si", "Si", "Si", "Si", "Si", "Si", "Si", "Si", "Si", "Si", "Si", "Si", "Si", "Si", "Si", "Si", "Si", "Si", "Si", "Si", "Si", "Si", "Si", "Si", "Si", "Si", "Si", "Si", "Si", "Si", "Si", "Si", "Si", "Si", "Si", "Si", "Si", "Si", "Si", "Si", "Si", "Si", "Si", "Si", "Si", "Si", "Si", "Si", "Si", "Pd", "Si", "Si", "Pd", "Pd", "Si", "Si", "Si", "Si", "Si", "Si", "V", "Si", "Si", "Si", "Si", "Si", "Si", "V", "V", "Pd", "Pd", "V", "V", "V", "Pd", "V", "V", "V", "V", "Si", "Si", "Si", "V", "V", "V", "V", "V", "V", "V", "V", "V", "V", "V", "V", "Pd", "Pd", "V", "V", "Pd", "V", "Pd", "Pd", "V", "V", "V", "V", "V", "V", "V", "V", "V", "V", "V", "V", "V", "V", "V", "Pd", "Pd", "Pd", "Pd", "Pd", "V", "V", "V", "V", "V", "V", "V", "V", "V", "V", "V", "V", "V", "V", "V", "Pd", "Pd", "Pd", "Pd", "Pd", "V", "V", "V", "V", "V"], "cartesian_positions_angstrom": [[-3.103, 8.377, -15.042], [1.097, 13.352, -15.06], [-5.898, 7.977, -15.084], [1.468, 6.812, -14.996], [-1.565, 12.967, -15.069], [-0.104, 2.228, -15.003], [3.086, 11.473, -14.921], [2.571, 2.678, -14.949], [-0.452, 8.748, -14.965], [0.345, 11.067, -14.985], [4.155, 7.208, -14.927], [4.916, 9.55, -14.829], [-1.971, 4.18, -14.805], [3.43, 4.879, -14.849], [-1.262, 6.482, -14.821], [6.798, 7.603, -13.979], [-2.484, 10.711, -13.92], [0.876, 4.464, -13.808], [2.266, 9.076, -13.686], [-3.808, 6.188, -13.504], [-4.451, 8.817, -13.141], [0.246, 7.364, -12.873], [1.766, 11.798, -12.803], [4.958, 5.652, -12.762], [-6.262, 6.851, -12.7], [0.984, 1.768, -12.67], [-1.296, 2.604, -12.599], [-0.441, 12.768, -12.628], [2.51, 6.388, -12.542], [-0.165, 9.91, -12.575], [-3.498, 3.718, -12.431], [4.575, 8.31, -12.424], [-1.267, 5.339, -12.396], [-2.245, 8.206, -12.37], [3.193, 3.506, -12.205], [-2.069, 11.24, -11.578], [6.949, 7.664, -11.603], [0.714, 3.93, -11.414], [2.414, 9.948, -11.288], [-5.036, 5.522, -11.065], [-2.884, 6.358, -10.887], [-4.91, 8.22, -10.864], [0.407, 11.454, -10.737], [4.683, 9.903, -10.629], [-0.539, 8.281, -10.655], [3.627, 5.554, -10.483], [1.774, 7.788, -10.341], [0.054, 5.865, -10.159], [0.294, 1.828, -10.238], [-3.09, 9.59, -10.25], [-0.371, 13.615, -10.059], [0.983, 9.789, -9.045], [1.694, 13.506, -8.897], [5.41, 5.758, -8.831], [1.973, 5.698, -8.838], [-5.466, 9.551, -8.849], [-1.854, 5.825, -8.82], [-1.664, 1.897, -8.808], [-1.471, 9.632, -8.547], [1.914, 7.736, -7.638], [1.848, 11.518, -7.572], [-1.913, 3.852, -7.524], [1.968, 3.792, -7.492], [-5.74, 7.682, -7.464], [5.717, 7.671, -7.488], [-1.933, 11.612, -7.401], [-1.882, 7.666, -7.378], [-0.022, -0.017, -6.138], [0.006, 3.846, -6.141], [3.812, 11.52, -6.185], [-3.837, 7.682, -6.095], [-3.848, 11.53, -6.086], [3.798, 7.729, -6.154], [0.069, 7.678, -6.122], [0.01, 11.576, -6.095], [0.0, 1.923, -4.76], [0.0, 5.77, -4.76], [-3.846, 5.77, -4.76], [-3.846, 9.616, -4.76], [3.846, 5.77, -4.76], [3.846, 9.616, -4.76], [0.0, 9.616, -4.76], [0.0, 13.462, -4.76], [-5.77, 5.77, -3.4], [1.923, 1.923, -3.4], [-1.923, 1.923, -3.4], [-1.923, 5.77, -3.4], [-1.923, 9.616, -3.4], [5.77, 5.77, -3.4], [1.923, 5.77, -3.4], [1.923, 9.616, -3.4], [-5.77, 7.693, -2.04], [1.923, 3.846, -2.04], [-1.923, 3.846, -2.04], [-1.923, 7.693, -2.04], [-1.923, 11.539, -2.04], [5.77, 7.693, -2.04], [1.923, 7.693, -2.04], [1.923, 11.539, -2.04], [3.846, 11.539, -0.68], [-3.846, 7.693, -0.68], [0.0, 0.0, -0.68], [0.0, 3.846, -0.68], [0.0, 7.693, -0.68], [0.0, 11.539, -0.68], [3.846, 3.846, -0.68], [3.846, 7.693, -0.68], [-3.846, 5.77, 0.68], [-3.846, 9.616, 0.68], [0.0, 1.923, 0.68], [0.0, 5.77, 0.68], [0.0, 9.616, 0.68], [0.0, 13.462, 0.68], [3.846, 5.77, 0.68], [3.846, 9.616, 0.68], [-1.923, 1.923, 2.04], [-1.923, 5.77, 2.04], [1.923, 13.462, 2.04], [-5.77, 9.616, 2.04], [1.923, 5.77, 2.04], [1.923, 9.616, 2.04], [-1.923, 9.616, 2.04], [5.77, 5.77, 2.04], [-1.923, 3.846, 3.4], [-1.923, 7.693, 3.4], [-5.77, 7.693, 3.4], [1.923, 3.846, 3.4], [1.923, 7.693, 3.4], [1.923, 11.539, 3.4], [-1.923, 11.539, 3.4], [5.77, 7.693, 3.4], [0.0, 0.0, 4.76], [0.0, 3.846, 4.76], [-3.846, 3.846, 4.76], [-3.846, 7.693, 4.76], [3.846, 3.846, 4.76], [3.846, 7.693, 4.76], [0.0, 7.693, 4.76], [0.0, 11.539, 4.76], [-0.039, 1.929, 6.114], [0.035, 5.768, 6.144], [-3.829, 5.768, 6.141], [-3.817, 9.627, 6.11], [3.838, 5.756, 6.16], [3.83, 9.616, 6.08], [0.006, 9.607, 6.099], [-0.035, 13.463, 6.147], [1.924, 1.975, 7.412], [1.931, 9.566, 7.433], [-5.784, 5.822, 7.478], [5.698, 9.626, 7.47], [-1.885, 9.572, 7.485], [-1.886, 5.761, 7.505], [5.742, 5.752, 7.569], [1.937, 5.724, 7.574], [1.956, 11.52, 8.709], [-5.749, 7.798, 8.78], [-1.86, 3.84, 8.864], [5.694, 7.728, 8.878], [1.942, 7.69, 8.881], [-1.97, 11.447, 8.902], [-1.919, 7.668, 8.884], [1.898, 3.772, 8.952], [-0.013, 0.741, 9.901], [-3.811, 4.229, 10.102], [0.034, 11.646, 10.128], [-3.872, 10.627, 10.176], [-3.846, 8.158, 10.183], [0.027, 7.613, 10.22], [3.819, 7.651, 10.309], [-0.129, 3.137, 10.375], [2.089, 10.474, 10.966], [0.571, 13.607, 11.312], [-4.682, 6.098, 11.338], [2.038, 4.012, 11.453], [-1.868, 10.854, 11.548], [0.273, 5.674, 11.598], [0.064, 9.489, 11.679], [3.642, 6.027, 12.075], [3.877, 9.151, 12.146], [0.03, 0.391, 12.158], [-1.999, 5.486, 12.272], [-3.782, 3.951, 12.574], [-3.106, 8.763, 12.524], [-1.546, 2.798, 12.522], [-5.393, 9.486, 12.598], [-1.861, 13.168, 12.653], [1.585, 12.172, 12.872], [0.669, 7.564, 13.101], [1.683, 9.782, 13.69], [-3.534, 11.302, 13.617], [5.834, 8.18, 13.69], [-4.728, 6.564, 13.828], [0.148, 13.921, 13.895], [-1.147, 9.347, 13.932], [2.214, 5.569, 13.973], [-0.274, 5.094, 14.056], [-1.946, 7.193, 14.091], [3.087, 7.757, 14.124], [-0.591, 11.544, 14.063], [-6.788, 8.485, 14.335], [1.626, 3.235, 14.378], [4.076, 10.056, 14.499], [-2.857, 4.917, 14.568], [-4.054, 9.073, 14.92], [-1.009, 2.783, 15.103], [5.077, 5.811, 15.044], [2.188, 12.012, 15.2], [0.597, 7.537, 15.435], [-2.171, 10.948, 16.136], [3.27, 3.992, 16.196], [0.234, 10.175, 16.239], [7.08, 7.814, 16.268], [-5.946, 7.05, 16.288], [2.491, 9.366, 16.35], [4.831, 8.562, 16.343], [-0.195, 12.851, 16.297], [-1.753, 8.324, 16.378], [-3.642, 6.408, 16.398], [0.956, 4.763, 16.434], [2.878, 6.639, 16.432], [-1.336, 5.594, 16.474], [-3.253, 3.618, 16.568], [1.359, 2.077, 16.492], [2.083, 12.09, 17.549], [0.562, 7.486, 17.64], [-0.931, 2.82, 17.545], [5.198, 5.885, 17.436], [-4.034, 9.02, 17.464], [-2.888, 4.784, 18.833], [3.276, 7.847, 18.757], [1.745, 3.262, 18.789], [0.182, 14.011, 18.691], [-1.35, 9.434, 18.711], [4.042, 10.139, 18.824], [2.504, 5.527, 18.775], [-6.732, 8.612, 18.742], [-0.595, 11.68, 18.654], [-2.125, 7.102, 18.75], [1.34, 9.786, 18.723], [-0.196, 5.15, 18.791], [5.967, 8.222, 18.696], [-3.283, 11.313, 18.621], [-4.826, 6.711, 18.71], [2.133, 12.081, 19.91], [0.576, 7.473, 19.962], [-0.979, 2.844, 19.937], [5.173, 5.925, 19.86], [-4.035, 9.009, 19.886], [2.527, 9.398, 21.111], [0.979, 4.781, 21.127], [7.122, 7.845, 21.055], [-2.101, 10.915, 20.993], [-3.658, 6.294, 21.075], [4.784, 8.63, 21.095], [3.265, 4.014, 21.064], [-5.977, 7.069, 21.068], [0.208, 10.153, 21.102], [-1.343, 5.558, 21.128], [-3.274, 3.626, 21.211], [2.872, 6.723, 21.15], [1.342, 2.094, 21.122], [-0.192, 12.829, 21.008], [-1.73, 8.235, 21.095], [2.105, 12.07, 22.363], [0.592, 7.516, 22.393], [-0.967, 2.823, 22.304], [5.182, 5.926, 22.183], [-4.052, 9.012, 22.224]]}, "structure_relaxed_in_r2scan": {"lattice_angstrom": [[7.693, 7.693, 0.0], [-7.693, 7.693, 0.0], [-1.674, -1.688, 38.436]], "species": ["Pd", "V", "V", "Pd", "Pd", "Pd", "Pd", "V", "V", "V", "V", "V", "V", "V", "V", "V", "V", "V", "V", "V", "Si", "Si", "V", "V", "Pd", "V", "V", "V", "Pd", "Pd", "V", "Pd", "Pd", "V", "V", "Si", "Si", "Si", "Si", "Si", "Si", "V", "Si", "Si", "Si", "Si", "V", "Si", "Si", "Si", "Si", "Si", "Si", "Si", "Si", "Si", "Si", "Si", "Si", "Si", "Si", "Si", "Si", "Si", "Si", "Si", "Si", "Si", "Si", "Si", "Si", "Si", "Si", "Si", "Si", "Si", "Si", "Si", "Si", "Si", "Si", "Si", "Si", "Si", "Si", "Si", "Si", "Si", "Si", "Si", "Si", "Si", "Si", "Si", "Si", "Si", "Si", "Si", "Si", "Si", "Si", "Si", "Si", "Si", "Si", "Si", "Si", "Si", "Si", "Si", "Si", "Si", "Si", "Si", "Si", "Si", "Si", "Si", "Si", "Si", "Si", "Si", "Si", "Si", "Si", "Si", "Si", "Si", "Si", "Si", "Si", "Si", "Si", "Si", "Si", "Si", "Si", "Si", "Si", "Si", "Si", "Si", "Si", "Si", "Si", "Si", "Si", "Si", "Si", "Si", "Si", "Si", "Si", "Si", "Si", "Si", "Si", "Si", "Si", "Si", "Si", "Si", "Si", "Si", "Si", "Si", "Si", "Si", "Si", "Si", "Si", "Pd", "Si", "Si", "Pd", "Pd", "Si", "Si", "Si", "Si", "Si", "Si", "V", "Si", "Si", "Si", "Si", "Si", "Si", "V", "V", "Pd", "Pd", "V", "V", "V", "Pd", "V", "V", "V", "V", "Si", "Si", "Si", "V", "V", "V", "V", "V", "V", "V", "V", "V", "V", "V", "V", "Pd", "Pd", "V", "V", "Pd", "V", "Pd", "Pd", "V", "V", "V", "V", "V", "V", "V", "V", "V", "V", "V", "V", "V", "V", "V", "Pd", "Pd", "Pd", "Pd", "Pd", "V", "V", "V", "V", "V", "V", "V", "V", "V", "V", "V", "V", "V", "V", "V", "Pd", "Pd", "Pd", "Pd", "Pd", "V", "V", "V", "V", "V"], "cartesian_positions_angstrom": [[-3.114, 8.383, -15.048], [1.102, 13.343, -15.072], [-5.89, 7.993, -15.112], [1.482, 6.819, -15.023], [-1.542, 12.985, -15.078], [-0.081, 2.235, -15.02], [3.076, 11.446, -14.971], [2.596, 2.702, -14.904], [-0.469, 8.792, -15.002], [0.313, 11.08, -14.931], [4.163, 7.24, -14.937], [4.926, 9.541, -14.833], [-1.98, 4.164, -14.823], [3.444, 4.928, -14.853], [-1.265, 6.497, -14.882], [6.802, 7.627, -13.994], [-2.455, 10.721, -13.951], [0.861, 4.464, -13.851], [2.292, 9.084, -13.755], [-3.795, 6.141, -13.548], [-4.434, 8.784, -13.119], [0.275, 7.399, -12.932], [1.823, 11.799, -12.795], [4.971, 5.685, -12.764], [-6.241, 6.865, -12.754], [1.013, 1.796, -12.647], [-1.265, 2.592, -12.595], [-0.434, 12.78, -12.577], [2.491, 6.35, -12.542], [-0.126, 9.894, -12.543], [-3.449, 3.722, -12.485], [4.56, 8.308, -12.395], [-1.24, 5.4, -12.447], [-2.209, 8.222, -12.372], [3.183, 3.535, -12.265], [-2.066, 11.251, -11.604], [6.94, 7.639, -11.612], [0.751, 3.967, -11.457], [2.536, 9.863, -11.363], [-5.061, 5.588, -11.067], [-2.882, 6.379, -10.907], [-4.887, 8.239, -10.821], [0.531, 11.471, -10.747], [4.791, 9.955, -10.643], [-0.541, 8.174, -10.68], [3.621, 5.522, -10.517], [1.751, 7.778, -10.287], [0.099, 5.806, -10.104], [0.269, 1.791, -10.26], [-2.973, 9.535, -10.299], [-0.368, 13.602, -10.04], [0.933, 9.792, -9.044], [1.698, 13.501, -8.882], [5.394, 5.737, -8.843], [2.044, 5.718, -8.799], [-5.478, 9.535, -8.83], [-1.861, 5.801, -8.843], [-1.648, 1.892, -8.781], [-1.468, 9.654, -8.511], [1.918, 7.757, -7.619], [1.836, 11.51, -7.572], [-1.93, 3.85, -7.509], [1.956, 3.779, -7.498], [-5.755, 7.679, -7.455], [5.716, 7.651, -7.485], [-1.96, 11.618, -7.375], [-1.879, 7.652, -7.387], [-0.026, -0.021, -6.129], [-0.002, 3.852, -6.141], [3.795, 11.514, -6.177], [-3.839, 7.681, -6.099], [-3.871, 11.53, -6.075], [3.796, 7.729, -6.15], [0.067, 7.674, -6.118], [0.004, 11.583, -6.092], [0.0, 1.923, -4.76], [0.0, 5.77, -4.76], [-3.846, 5.77, -4.76], [-3.846, 9.616, -4.76], [3.846, 5.77, -4.76], [3.846, 9.616, -4.76], [0.0, 9.616, -4.76], [0.0, 13.462, -4.76], [-5.77, 5.77, -3.4], [1.923, 1.923, -3.4], [-1.923, 1.923, -3.4], [-1.923, 5.77, -3.4], [-1.923, 9.616, -3.4], [5.77, 5.77, -3.4], [1.923, 5.77, -3.4], [1.923, 9.616, -3.4], [-5.77, 7.693, -2.04], [1.923, 3.846, -2.04], [-1.923, 3.846, -2.04], [-1.923, 7.693, -2.04], [-1.923, 11.539, -2.04], [5.77, 7.693, -2.04], [1.923, 7.693, -2.04], [1.923, 11.539, -2.04], [3.846, 11.539, -0.68], [-3.846, 7.693, -0.68], [0.0, 0.0, -0.68], [0.0, 3.846, -0.68], [0.0, 7.693, -0.68], [0.0, 11.539, -0.68], [3.846, 3.846, -0.68], [3.846, 7.693, -0.68], [-3.846, 5.77, 0.68], [-3.846, 9.616, 0.68], [0.0, 1.923, 0.68], [0.0, 5.77, 0.68], [0.0, 9.616, 0.68], [0.0, 13.462, 0.68], [3.846, 5.77, 0.68], [3.846, 9.616, 0.68], [-1.923, 1.923, 2.04], [-1.923, 5.77, 2.04], [1.923, 13.462, 2.04], [-5.77, 9.616, 2.04], [1.923, 5.77, 2.04], [1.923, 9.616, 2.04], [-1.923, 9.616, 2.04], [5.77, 5.77, 2.04], [-1.923, 3.846, 3.4], [-1.923, 7.693, 3.4], [-5.77, 7.693, 3.4], [1.923, 3.846, 3.4], [1.923, 7.693, 3.4], [1.923, 11.539, 3.4], [-1.923, 11.539, 3.4], [5.77, 7.693, 3.4], [0.0, 0.0, 4.76], [0.0, 3.846, 4.76], [-3.846, 3.846, 4.76], [-3.846, 7.693, 4.76], [3.846, 3.846, 4.76], [3.846, 7.693, 4.76], [0.0, 7.693, 4.76], [0.0, 11.539, 4.76], [-0.04, 1.926, 6.115], [0.027, 5.771, 6.141], [-3.828, 5.767, 6.14], [-3.814, 9.622, 6.111], [3.841, 5.764, 6.155], [3.827, 9.613, 6.085], [0.007, 9.606, 6.089], [-0.03, 13.462, 6.137], [1.922, 1.966, 7.406], [1.918, 9.562, 7.434], [-5.783, 5.814, 7.467], [5.701, 9.62, 7.471], [-1.873, 9.562, 7.477], [-1.888, 5.751, 7.51], [5.753, 5.754, 7.556], [1.933, 5.746, 7.557], [1.917, 11.517, 8.7], [-5.752, 7.787, 8.771], [-1.846, 3.823, 8.869], [5.708, 7.716, 8.871], [1.926, 7.694, 8.89], [-1.975, 11.45, 8.872], [-1.921, 7.662, 8.879], [1.929, 3.788, 8.908], [-0.007, 0.741, 9.917], [-3.83, 4.205, 10.062], [0.021, 11.678, 10.125], [-3.853, 10.61, 10.095], [-3.847, 8.163, 10.163], [0.006, 7.64, 10.259], [3.825, 7.666, 10.286], [-0.117, 3.123, 10.378], [2.057, 10.492, 11.0], [0.614, 13.615, 11.304], [-4.679, 6.094, 11.289], [2.103, 4.011, 11.406], [-1.927, 10.913, 11.562], [0.36, 5.661, 11.617], [0.011, 9.536, 11.712], [3.638, 6.007, 12.009], [3.896, 9.191, 12.1], [0.058, 0.363, 12.186], [-1.913, 5.442, 12.268], [-3.763, 4.011, 12.527], [-3.186, 8.732, 12.546], [-1.568, 2.755, 12.519], [-5.419, 9.514, 12.636], [-1.892, 13.214, 12.724], [1.618, 12.198, 12.883], [0.693, 7.587, 13.105], [1.7, 9.794, 13.683], [-3.546, 11.328, 13.663], [5.814, 8.14, 13.645], [-4.705, 6.583, 13.838], [0.148, 13.882, 13.877], [-1.184, 9.35, 13.942], [2.231, 5.556, 13.933], [-0.249, 5.084, 14.09], [-1.939, 7.186, 14.056], [3.114, 7.755, 14.068], [-0.574, 11.561, 14.041], [-6.812, 8.514, 14.364], [1.585, 3.248, 14.421], [4.101, 10.095, 14.455], [-2.873, 4.939, 14.557], [-4.067, 9.12, 14.968], [-1.007, 2.756, 15.098], [5.074, 5.802, 15.122], [2.15, 12.054, 15.216], [0.578, 7.547, 15.437], [-2.146, 10.942, 16.152], [3.274, 4.001, 16.187], [0.251, 10.186, 16.22], [7.075, 7.821, 16.237], [-5.965, 7.072, 16.275], [2.495, 9.367, 16.293], [4.827, 8.568, 16.318], [-0.192, 12.846, 16.326], [-1.737, 8.33, 16.383], [-3.626, 6.448, 16.4], [0.965, 4.8, 16.473], [2.86, 6.65, 16.416], [-1.336, 5.607, 16.48], [-3.247, 3.645, 16.545], [1.346, 2.106, 16.531], [2.104, 12.092, 17.568], [0.55, 7.496, 17.66], [-0.937, 2.834, 17.549], [5.193, 5.899, 17.472], [-4.062, 9.016, 17.495], [-2.89, 4.801, 18.825], [3.271, 7.855, 18.721], [1.747, 3.273, 18.804], [0.181, 14.01, 18.692], [-1.352, 9.434, 18.691], [4.042, 10.136, 18.786], [2.505, 5.526, 18.77], [-6.735, 8.589, 18.752], [-0.597, 11.693, 18.652], [-2.138, 7.104, 18.757], [1.352, 9.798, 18.719], [-0.203, 5.155, 18.801], [5.967, 8.23, 18.689], [-3.277, 11.311, 18.635], [-4.839, 6.698, 18.719], [2.123, 12.09, 19.927], [0.576, 7.47, 19.95], [-0.99, 2.85, 19.934], [5.182, 5.936, 19.875], [-4.042, 9.013, 19.9], [2.519, 9.407, 21.1], [0.974, 4.775, 21.139], [7.124, 7.852, 21.075], [-2.088, 10.924, 21.007], [-3.65, 6.314, 21.085], [4.785, 8.634, 21.089], [3.26, 4.015, 21.086], [-5.98, 7.081, 21.09], [0.208, 10.165, 21.092], [-1.351, 5.554, 21.145], [-3.279, 3.626, 21.187], [2.869, 6.723, 21.137], [1.331, 2.089, 21.129], [-0.189, 12.832, 21.011], [-1.719, 8.262, 21.098], [2.089, 12.065, 22.354], [0.585, 7.519, 22.346], [-0.981, 2.822, 22.274], [5.182, 5.93, 22.159], [-4.06, 9.024, 22.205]]}}], "notes_on_the_results": {"notes": ["in its cell the two crystals have mixed, so the interface isn't abrupt: the barrier there is that of the mixed layer found, and not of the contact's own crystal and face, and the interface energy includes the heat of that reaction, as far as this thin cell and short search let it go", "the search could add or remove atoms at the chemical potentials given, as if from a reservoir, and the interface energy includes what that gained; had the two crystals been their only source, with pure elements left over, the same cells would give 0.49 J/m², or less if those elements reacted in turn"]}, "run_times": ["structure search with the learned potential PET-MAD (269 atoms): 2,070 s on 16 vCPUs (AMD EPYC).", "r²SCAN relaxation in our DFT code (269 atoms): 318 s on 60 vCPUs (Intel Xeon).", "r²SCAN single point in our DFT code (269 atoms): 2,325 s on 60 vCPUs (AMD EPYC)."]}